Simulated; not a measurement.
{"formula": "La2Fe2P2N", "space_group": "C2/m", "property": "Bader charges", "method": {"name": "r²SCAN, with Bader's analysis of the density", "program": "our DFT code", "known_error": "In our tests on over 100 crystals, our DFT code's and VASP's mean charges of an element differed by 0.01 e in the median, and by about 0.3 e at most, in perchlorates, where our DFT code's match a calculation with all the electrons."}, "notes": ["A Bader charge is not an oxidation state: in a salt it's usually smaller, and in an alloy it also counts how the atoms share the space.", "Our own script averages the atoms' charges, and gives any maximum of the density on a bond between two like atoms of a non-metal or metalloid to those atoms.", "Electrons between the atoms, as in an electride, count as an atom's unless the density has a maximum there.", "The remaining notes are on the crystal's structure and ground state.", "r²SCAN can give a metal moments that are too large, or that the real one lacks, and can choose the wrong order.", "r²SCAN puts the magnetic metals Cr, Fe and Co too low in energy beside many of their compounds, so this crystal's energy above the hull may be too high."], "caution": "The crystal's structure or ground state is in some doubt; see the notes after the results.", "structure": {"cell": {"a": 11.055, "b": 3.824, "c": 6.931, "beta": 123.29}, "sites": [["La", "4i", 0.4452, 0, 0.7002], ["Fe", "4i", 0.1928, 0, 0.0783], ["P", "4i", 0.1858, 0, 0.7311], ["N", "2a", 0, 0, 0]], "relaxed_in": "r²SCAN", "starting_structure": "a calculated one, made by putting other elements into a structure from the Materials Project or the Crystallography Open Database and relaxing it with the learned potential PET-OMat"}, "values": {"mean_charges_e": {"La": 1.58, "Fe": 0.58, "P": -1.35, "N": -1.6}, "mean_basin_volumes_Å3": {"La": 20.8, "Fe": 11.6, "P": 22.5, "N": 12.7}}, "ground_state": {"method": "r²SCAN", "program": "our DFT code", "energy_above_hull_meV_per_atom": 67, "magnetic_order": "antiferromagnetic"}, "notes_on_the_results": {"notes": ["The remaining notes are on the crystal's structure and ground state.", "In its magnetic order, a distortion strains the crystal by up to 0.6% and shifts atoms by up to 0.02 Å, which is averaged out in the structure that is given."]}, "run_times": {"this_property": ["Our DFT code, r²SCAN single point with Bader charges (14 atoms, 384 k-points, spin-polarised): 2.5 min on 16 vCPUs (AMD EPYC)."]}}